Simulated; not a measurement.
{"fragment": "Ta((CH3)3CN)(N(CH3)2)2(NH)", "formula": "TaC8H22N4", "face": "ε-TaN(10-11)", "about": "Part of a network of reactions for the thermal atomic layer deposition of TaN on itself. The slab was cut from the crystal at rev-vdW-DF2's lattice (a = 5.210, c = 2.913 Å), and is 9.2 Å thick, with its lowest 58% of atoms held and N outermost. In rev-vdW-DF2 it had the lowest surface energy of 12 endings with the film's own formula, of 4 low-index faces that aren't polar, each in its smallest cell. In rev-vdW-DF2's tests of this slab with Cl, CO and an adatom, a finer k-mesh than the energies' moved an energy of adsorption by up to 0.02 eV (0.7%), a wider cell (where the site was the same) by 0.006 eV (0.3%), and more held layers by 0.03 eV (1.1%), where the percentages are of those energies' mean size. Vibrations are taken on a rigid slab, so by the reduced mass the stretch of a bond to one of its N, other than H's, can be a quarter or more too low. The film is taken to be this form of the crystal, though it may grow in another, or be amorphous.", "method": "Plane-wave PAW DFT. rev-vdW-DF2 made the structures and vibrations, from starts that learned potentials proposed, and r²SCAN+rVV10, optB88-vdW and RPBE are single points on those structures. optB88-vdW is close kin to rev-vdW-DF2, so their agreement shows little, and RPBE has no dispersion, so it binds large fragments too weakly. A star marks what is adsorbed. Each fragment is alone in its cell on a clean face, where a film that grows is crowded and rough. Energies are electronic, with no zero-point energy unless they say so. The slab is Ta84N84, with its lowest 98 atoms held, in a cell of 1.96 nm² by 27.5 Å, with a dipole correction. Its k-mesh is 2×2 shifted for structures and 2×2 shifted for energies, which are extrapolated from a Gaussian smearing of 0.2 eV. Each energy had a search for lower electronic states. rev-vdW-DF2's also tested for a magnet, and the other methods have spin only where it found one. Free molecules and solids were relaxed in rev-vdW-DF2 too, in cells and meshes of their own, and each method has one cutoff for them and the slab. Atoms count as bonded within 1.22 times the sum of their covalent radii plus 0.1 Å, and hollows of different stacking aren't told apart. Wavenumbers are with the slab held still, so by the reduced mass the stretch of a bond to one of its atoms is too low, by up to about half where that atom is much the lighter.", "search": "The learned potential PET-MAD relaxed 112 starts, which were made by docking it at random sites. It then tried 96 changes to the lowest. Another learned potential relaxed 144 more starts. DFT relaxed 4 of the proposed structures.", "known_errors": ["Against 9 binding energies of H, O and small molecules on Ru, Rh and Ir, derived from measurements, the mean absolute error was 0.33 eV (29% of the mean size) in rev-vdW-DF2, 0.49 (43%) in r²SCAN+rVV10, 0.33 (29%) in optB88-vdW and 0.29 (25%) in RPBE. In rev-vdW-DF2, all of them were too strong. RPBE's error is mostly that of NH₃ and two alkanes, which it binds too weakly or not at all. In rev-vdW-DF2, 7 differences between them of over 0.2 eV (0.61 on average) were 25% off, and 100% had the right sign. So rev-vdW-DF2 missed our pass mark (0.2 eV and 25%, with differences under 50% off and 85% right in sign). Trends between faces are barely tested. No measured case had a halogen, a precursor or a large ligand, or was on Mo or a compound.", "In all 26 whole reactions that were checked against tabulated enthalpies (of metal halides, carbonyls and RuO₄), all four methods put the way from the gaseous precursor to the film too far uphill, by a mean 1.6 to 1.9 eV a molecule (47% to 57% of the mean size). Their spread doesn't show this error, and how it's shared among the steps is unknown.", "A random 75 early fragments were searched again, about three times as hard and from another seed. In rev-vdW-DF2 that found a state over 0.1 eV lower (3% of a mean formation energy) in 6 of them, by at most 0.8 eV. The larger ones among them had had about 50 to 65 starts on PET-MAD, where later ones have 112."], "first_starts_that_became_something_else_on_PET-MAD": {"Ta((CH3)3CN)(N(CH3)2)(NH)* + N(CH3)2*": 14, "Ta((CH3)3CN)(N(CH3)2)2* + NH*": 5, "Ta(CH3C(CH3)2NNH)(N(CH3)2)2*": 1, "Ta(N(CH3)2)2(NH)* + (CH3)3CN*": 1}, "formation_energy_eV": {"reaction": "Ta(solid) + 8 CH4(g) + 4 NH3(g) → Ta((CH3)3CN)(N(CH3)2)2(NH)* + 11 H2(g)", "rev-vdW-DF2": 1.19, "r²SCAN+rVV10": 1.55, "optB88-vdW": 0.63, "RPBE": 5.45, "range": "4.82 eV, 219% of their mean size (0.92 eV without RPBE)", "signs": "agree"}, "in_rev-vdW-DF2": {"bonded": "Ta to 1 N and 2 Ta; H to 1 Ta; N to 1 Ta; N to 2 Ta", "bonds_to_the_slab_Å": {"Ta1–N(s)": [2.3], "Ta1–Ta(s)": [3.15, 3.18], "H8–Ta(s)": [2.21], "N29–Ta(s)": [2.2], "N34–Ta(s)": [2.12, 2.23]}, "own_bonds_Å": {"C2–C6": 1.54, "C6–C7": 1.55, "C6–C11": 1.54, "Ta1–N15": 1.79, "C6–N15": 1.44, "Ta1–N20": 2.0, "C16–N20": 1.45, "N20–C21": 1.45, "Ta1–N29": 2.23, "C25–N29": 1.48, "N29–C30": 1.49, "Ta1–N34": 2.1}, "bader_charge_e": -0.67, "bader_charges_e": {"Ta1": 2.34, "C2": 0.03, "C6": 0.43, "C7": -0.05, "C11": 0.03, "N15": -1.19, "C16": 0.33, "N20": -1.13, "C21": 0.35, "C25": 0.31, "N29": -1.21, "C30": 0.29, "N34": -1.46}, "work_function_eV": {"clean": 4.27, "with_it": 3.71}, "d_band_centre_of_the_bonded_atoms_when_clean_eV": 0.86, "largest_move_of_a_slab_atom_Å": 0.12, "wavenumbers_cm-1": "31 48 56 72 82 86 94 98 112 120 165 170 179 195 205 214 219 230 249 260 276 277 284 289 299 307 309 342 352 381 414 438 478 486 514 531 563 641 786 792 863 888 900 946 953 957 1004 1009 1030 1054 1057 1075 1088 1115 1126 1128 1142 1170 1198 1212 1227 1236 1307 1336 1358 1378 1380 1384 1404 1406 1411 1414 1419 1423 1426 1430 1434 1438 1439 1441 1443 1451 1457 2618 2857 2872 2881 2899 2905 2909 2925 2937 2940 2948 2962 2967 2990 3010 3016 3019 3022 3023 3027 3053 3228", "poses_and_their_eV_above_it_on_the_structures_mesh": [["Ta to 1 N and 2 Ta; H to 1 Ta; N to 1 Ta; N to 2 Ta", 0.0], ["Ta to 1 N and 2 Ta; N to 1 Ta; N to 2 Ta", 0.07], ["Ta to 2 N and 4 Ta; C to 1 Ta; H to 1 Ta; N to 1 Ta (×2); N to 2 Ta", 0.17], ["Ta to 2 N and 3 Ta; C to 1 Ta; N to 1 Ta (×2); N to 2 Ta", 0.22]], "structure_Å": "Ta1 0.00 0.00 1.85; C2 1.81 2.52 4.56; H3 0.87 3.07 4.43; H4 2.59 3.20 4.92; H5 1.65 1.74 5.32; C6 2.23 1.86 3.23; C7 2.48 3.00 2.20; H8 2.90 2.47 1.30; H9 3.24 3.71 2.56; H10 1.55 3.53 1.98; C11 3.53 1.06 3.41; H12 3.84 0.61 2.46; H13 4.35 1.71 3.77; H14 3.37 0.26 4.14; N15 1.18 1.00 2.76; C16 -2.69 -0.82 2.95; H17 -2.78 -1.05 1.88; H18 -3.48 -0.07 3.18; H19 -2.93 -1.74 3.51; N20 -1.37 -0.30 3.28; C21 -1.29 0.03 4.70; H22 -2.06 0.77 4.97; H23 -1.46 -0.86 5.32; H24 -0.30 0.44 4.93; C25 -0.31 -3.11 2.29; H26 0.05 -4.13 2.12; H27 -1.29 -3.02 1.80; H28 -0.43 -2.93 3.37; N29 0.64 -2.13 1.72; C30 1.94 -2.31 2.42; H31 2.31 -3.35 2.27; H32 1.82 -2.12 3.50; H33 2.70 -1.63 2.02; N34 -1.16 1.30 0.67; H35 -0.89 2.19 1.12; Ta(s) -0.06 0.82 -1.21; Ta(s) 0.84 -1.95 -0.47; N(s) 1.41 -0.04 0.03; Ta(s) 2.86 3.72 -0.52; Ta(s) -2.82 1.85 -0.51"}, "run_times": ["a search for a fragment's poses with the learned potential PET-MAD (203 atoms): 2,323 s on 16 vCPUs (AMD EPYC).", "relaxations with a learned potential, and not DFT (203 atoms): 50 s on one shared H100.", "rev-vdW-DF2 relaxation of a slab, 5 runs (168 to 203 atoms): 202 to 5,155 s each on 16 vCPUs (AMD EPYC, Intel Xeon).", "a run of the DFT code that needed more memory, 2 runs (168 to 203 atoms): 312 to 1,048 s each on 16 vCPUs (AMD EPYC, Intel Xeon).", "rev-vdW-DF2 single point on a slab, with a search for lower electronic states, 2 runs (168 to 203 atoms): 890 to 1,233 s each on 32 vCPUs (AMD EPYC).", "r²SCAN+rVV10 single point on a slab, with a search for lower electronic states, 2 runs (168 to 203 atoms): 1,000 to 1,040 s each on 16 vCPUs (Intel Xeon).", "optB88-vdW single point on a slab, with a search for lower electronic states, 2 runs (168 to 203 atoms): 377 to 496 s each on 16 vCPUs (AMD EPYC, Intel Xeon).", "RPBE single point on a slab, with a search for lower electronic states, 2 runs (168 to 203 atoms): 431 to 492 s each on 16 vCPUs (Intel Xeon).", "rev-vdW-DF2 single point on a slab, with a search for lower electronic states (168 atoms): 192 s on 16 vCPUs (AMD EPYC).", "rev-vdW-DF2 force constants of an adsorbate by finite differences in the DFT code, 6 runs (203 atoms): 3,146 to 5,209 s each on 16 vCPUs (AMD EPYC, Intel Xeon)."]}